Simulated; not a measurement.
{"formula": "Mg2PtGe", "space_group": "P2_1/m", "property": "band gap", "method": {"name": "HSE06, without phonons or spin–orbit coupling", "program": "dft", "known_error": "In our tests HSE06 closed several narrow gaps, of up to 0.3 eV, and an optical one of 0.75 eV. A zero can also be false where the real crystal has a lower symmetry."}, "caution": "The crystal's structure or ground state is in some doubt; see the notes after the results.", "structure": {"cell": {"a": 5.356, "b": 4.267, "c": 6.638, "beta": 109.19}, "sites": [["Mg", "2e", 0.1351, 0.25, 0.423], ["Mg", "2e", 0.2461, 0.25, 0.9171], ["Pt", "2e", 0.605, 0.25, 0.3237], ["Ge", "2e", 0.6743, 0.25, 0.7506]], "relaxed_in": "r²SCAN", "starting_structure": "a calculated one from the Alexandria database"}, "values": {"band_gap_eV": 0.0, "band_gap_with_spin_orbit_eV": null}, "ground_state": {"method": "r²SCAN", "program": "dft", "energy_above_hull_meV_per_atom": 57, "band_gap_eV": 0.0, "band_gap_with_spin_orbit_eV": 0.0, "magnetic_order": "none"}, "notes_on_the_results": {"notes": ["HSE06 with spin–orbit coupling wasn't run, since so plain a metal would have no gap with it either.", "The remaining notes are on the crystal's structure and ground state.", "Another structure of this formula, one built by analogy with a form of Mg₂PtSi, in space group P6_3/mmc, lies 46 meV per atom below the crystal."]}, "run_times": {"this_property": ["HSE06 single point with band energies (8 atoms, 120 k-points, bands at 11 k-points): 19 s on 16 vCPUs (AMD EPYC)."]}}